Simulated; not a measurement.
{"what": "The least recoil energy that knocks AlO off a surface, as in sputtering and in the ion step of plasma atomic layer etching", "surface": "bare Al(110), then modified (added O: 2 in the cell, or 2.2 per nm²)", "kick": "It's given to the group AlO, led by its Al, with ligands that it shared with its neighbours, along the outward normal. All its atoms get the same velocity, whereas a real collision usually hits one. Of a recoil of the Al alone, only 63% would be the motion of the group as a whole, so its threshold could be quite different.", "series": "Other records change the material, its ending, the modifier, its coverage, the kicked atoms or the angle.", "method": "Born–Oppenheimer molecular dynamics in plane-wave PAW DFT, with r²SCAN in VASP, a cutoff of 400 eV and no dipole correction. It has a shifted 2×2 mesh, Gaussian smearing of 0.2 eV, whose free energy it follows, and the PAW files Al and O.", "search": "The kicked atoms are given one common velocity, and the rest start still, at 0 K. Velocity Verlet moves them on VASP's forces, with no thermostat and a time step that keeps each move under about 0.1 Å. As bonds stretch, the electrons are solved again from spin-polarised starts, and a lower state is taken. A trial near the threshold then goes back to about where that state became the lower. The energy that it still gains is added to the outward motion of the kicked atoms and their ligands. A trial ends once the leading atom has turned back, or has come clear, with whatever it carries, by 2.5 Å more than the covalent radii's sum and at least 4 Å, or by 0.8 Å less once it's over the whole slab and pulled by under 0.2 eV/Å. One that does neither in 1.6 ps or 700 steps, or that nears the slab's next image, counts as not leaving. One that is clear counts as leaving if it has energy to spare. That is its kinetic energy along the normal, less the binding that remains and the numerical drift of the total energy, of which a hot molecule, or one with atoms that weren't kicked, is charged only its rise's share. The binding comes from the slab and the fragment calculated apart, each neutral and as it stands. Kicks are tried until one that takes it off and one that doesn't lie within 6%. That assumes that a stronger kick never does less, which can fail where the atom runs into others or can take them with it. Where that seemed likely, a weaker kick was tried too.", "limits": "This is one site and one direction, and counts only the first flight. What leaves is taken to be neutral, and the electrons stay in their lowest state that was found. Their total spin is free to change, which a real flight may be too quick for, and would then cost more. There are no vibrations, which would spread the threshold, and no spin–orbit coupling, which would lower it for a heavy open-shell atom. It isn't the ion energy at which sputtering begins, since an ion passes on only part of its energy, and that has to be turned outwards.", "check_against_measurements": "Three thresholds in r²SCAN were checked against electron-beam damage. A threshold's largest part is the energy to free an atom, which was checked by 24 elements' cohesive energies, without zero-point or spin–orbit terms. In r²SCAN those are a mean of 0.36 eV (6%) off, and the differences between elements 0.51 eV (25%), of which 94% have the right sign. The three thresholds meet the marks that were set beforehand, but those differences miss theirs, of 20%, so a comparison between elemental solids is rough. Al's own cohesive energy is 3.61 eV, 6.5% over the measured one (Kittel, 2005). Its bonds to other elements weren't checked.", "slab": "Al₆₄O₂, over 90 Å². The slab was cut from the bulk crystal, with 8 atomic layers. The lowest 3 are held at the bulk's places. The modified layer is the lowest, in r²SCAN+rVV10 in our DFT code, of those that learned potentials proposed after 6,607 trial structures. A plasma leaves a layer that is less ordered, and often thicker. Its lattice is r²SCAN+rVV10's, from our DFT code. Its free atoms were relaxed in r²SCAN in VASP, to a largest force of 0.03 eV/Å.", "threshold_in_r²SCAN": {"eV": 8.2, "between_eV": [8.142, 8.59], "found": "where the spare energy vanishes, by interpolation", "the_Al_leaves_just_above_it_as": "Al"}, "the_kicked_atoms": {"about": "In r²SCAN, before the kick. Bonds are judged by distance, up to 1.25 times the covalent radii's sum, but none is counted between a compound's cations, and only one for an H on a non-metal. Bader's charges scatter by about 0.1 e between like atoms.", "kicked_mass_Da": 43.0, "depth_of_the_Al_under_the_highest_atom_Å": 1.29, "bonds_to_the_rest_Å": {"Al–Al": [2.75, 2.75, 2.75, 2.75, 2.84, 2.84], "Al–O": [1.89], "O–Al": [1.81, 1.81]}, "bonds_within_the_group_Å": {"Al–O": [1.89]}, "in_the_way": "Going straight, a kicked Al would pass 1.38 Å from O 64. They're 1.89 Å apart at rest, and their covalent radii sum to 1.87. So it probably has to squeeze past, and the threshold may not be a measure of its bonds alone.", "Bader_charges_e": {"the_kicked_Al": 1.41, "the_whole_group": -0.36, "mean_of_the_atoms_that_hold_it": {"Al": 0.33, "O": -1.77}}}, "frozen_removal_energy": {"about": "The energy to take the kicked atoms far away with every atom frozen, theirs and the slab's, as single points on the r²SCAN structure. The slab and the free atoms are each neutral, and each the lowest that a few starting spins led to. The other methods start from r²SCAN's electronic states, and only rVV10 has long-range dispersion. Nothing relaxes, so it's more than a desorption energy.", "eV": {"r²SCAN": 7.34, "r²SCAN+rVV10": 7.58, "PBEsol": 7.36, "RPBE": 6.03}, "the_methods": "agree that it costs energy", "spread_eV": 1.55, "spread_%_of_r²SCAN's": 21.1, "moments_in_r²SCAN_μB": {"free AlO": 1, "the slab that is left": 0.0}}, "trials_in_r²SCAN": [{"kick_eV": 6.921, "after_fs": 158, "steps_calculated": 68, "highest_rise_of_the_group's_centre_Å": 2.99, "gained_by_changes_of_spin_state_eV": 0.04, "drift_of_the_total_energy_%_of_the_kick": -0.8}, {"kick_eV": 8.142, "kicked_atoms_that_the_Al_left_behind": ["O"], "after_fs": 163, "steps_calculated": 75, "highest_rise_of_the_group's_centre_Å": 5.68, "kinetic_energy_along_the_normal_eV": 0.2, "binding_that_remains_eV": 0.27, "spare_eV": -0.03, "gained_by_changes_of_spin_state_eV": 0.02, "drift_of_the_total_energy_%_of_the_kick": -0.5}, {"kick_eV": 8.59, "kicked_atoms_that_the_Al_left_behind": ["O"], "after_fs": 157, "steps_calculated": 74, "highest_rise_of_the_group's_centre_Å": 5.94, "kinetic_energy_along_the_normal_eV": 0.39, "binding_that_remains_eV": 0.24, "spare_eV": 0.21, "gained_by_changes_of_spin_state_eV": 0.02, "drift_of_the_total_energy_%_of_the_kick": -0.6}, {"kick_eV": 9.062, "kicked_atoms_that_the_Al_left_behind": ["O"], "after_fs": 170, "steps_calculated": 87, "highest_rise_of_the_group's_centre_Å": 6.3, "drift_of_the_total_energy_%_of_the_kick": -0.5}, {"kick_eV": 10.58, "after_fs": 126, "steps_calculated": 74, "highest_rise_of_the_group's_centre_Å": 5.58, "kinetic_energy_along_the_normal_eV": 2.43, "binding_that_remains_eV": 0.32, "spare_eV": 2.14, "gained_by_changes_of_spin_state_eV": 0.03, "drift_of_the_total_energy_%_of_the_kick": -0.3}], "the_slowest_flight_that_left": {"about": "In r²SCAN, after the kick of 8.59 eV. The rise, the kinetic energy and the pull are along the normal, for the centre of mass of the kicked atoms with any ligands that hung on them, less any that have broken away. Their moment is that within the PAW spheres, which hold only part of it.", "columns": ["fs", "rise_Å", "kinetic_energy_eV", "the_cell's_potential_energy_eV", "pull_back_eV_per_Å", "moment_μB"], "rows": [[8.66, 0.52, 7.35, 1.05, 4.47, 0.0], [17.92, 1.02, 5.52, 1.58, 2.4, 0.0], [29.14, 1.55, 4.67, 2.8, 1.31, 0.0], [40.02, 2.03, 3.86, 3.61, 2.24, 0.0], [53.2, 2.53, 2.56, 4.69, 2.69, 0.0], [69.17, 3.0, 1.48, 4.77, 2.1, 0.22], [108.7, 3.51, 0.04, 5.78, -3.02, 0.08], [147.5, 5.79, 0.43, 5.9, 0.29, 0.11], [150.5, 5.84, 0.42, 5.68, 0.27, 0.11], [153.5, 5.89, 0.4, 5.49, 0.22, 0.12], [156.5, 5.94, 0.39, 5.37, 0.2, 0.12]], "hardest_pull_eV_per_Å": 4.49, "at_a_rise_of_Å": 0.61, "as_Al_comes_clear": {"angle_from_the_normal_deg": 14, "kinetic_energy_of_its_sideways_motion_eV": 0.02, "kinetic_energy_of_the_slab_eV": 2.75, "largest_move_of_an_atom_of_the_slab_Å": 0.87}}, "tests_of_the_method": {"The frozen removal energy in r²SCAN on a shifted 3×4 mesh": {"eV": 7.35, "difference_eV": 0.01, "difference_%": 0.1}}, "structure": {"about": "In Å, with atoms counted from 0.", "cell": [[11.281, 0.0, 0.0], [0.0, 7.977, 0.0], [0.0, 0.0, 24.3]], "symbols": ["Al", "Al", "Al", "Al", "Al", "Al", "Al", "Al", "Al", "Al", "Al", "Al", "Al", "Al", "Al", "Al", "Al", "Al", "Al", "Al", "Al", "Al", "Al", "Al", "Al", "Al", "Al", "Al", "Al", "Al", "Al", "Al", "Al", "Al", "Al", "Al", "Al", "Al", "Al", "Al", "Al", "Al", "Al", "Al", "Al", "Al", "Al", "Al", "Al", "Al", "Al", "Al", "Al", "Al", "Al", "Al", "Al", "Al", "Al", "Al", "Al", "Al", "Al", "Al", "O", "O"], "positions": [[1.41, 1.994, 2.0], [1.41, 5.983, 2.0], [4.23, 1.994, 2.0], [4.23, 5.983, 2.0], [7.051, 1.994, 2.0], [7.051, 5.983, 2.0], [9.871, 1.994, 2.0], [9.871, 5.983, 2.0], [2.82, 3.988, 3.41], [2.82, 0.0, 3.41], [5.64, 3.988, 3.41], [5.64, 0.0, 3.41], [8.461, 3.988, 3.41], [8.461, 0.0, 3.41], [0.0, 3.988, 3.41], [0.0, 0.0, 3.41], [4.23, 5.983, 4.82], [4.23, 1.994, 4.82], [7.051, 5.983, 4.82], [7.051, 1.994, 4.82], [9.871, 5.983, 4.82], [9.871, 1.994, 4.82], [1.41, 5.983, 4.82], [1.41, 1.994, 4.82], [5.641, 0.009, 6.261], [5.641, 3.979, 6.261], [8.461, 0.009, 6.261], [8.461, 3.979, 6.261], [0.008, 0.0, 6.238], [0.008, 3.989, 6.238], [2.813, -0.001, 6.238], [2.813, 3.989, 6.238], [7.052, 1.994, 7.766], [7.051, 5.982, 7.681], [9.872, 1.994, 7.751], [9.869, 5.983, 7.71], [1.411, 1.994, 7.75], [1.411, 5.982, 7.727], [4.232, 1.994, 7.752], [4.234, 5.982, 7.709], [8.441, 3.957, 9.169], [8.44, 0.031, 9.168], [0.001, 3.977, 9.129], [0.001, 0.011, 9.129], [2.823, 3.977, 9.129], [2.823, 0.01, 9.129], [5.665, 3.957, 9.168], [5.665, 0.031, 9.168], [9.912, 5.982, 10.514], [9.844, 1.994, 10.622], [1.413, 5.982, 10.596], [1.414, 1.994, 10.631], [4.195, 5.982, 10.514], [4.264, 1.994, 10.623], [7.054, 5.982, 10.467], [7.054, 1.995, 11.157], [0.019, -0.005, 11.903], [0.019, 3.992, 11.903], [2.809, -0.006, 11.903], [2.809, 3.993, 11.903], [5.499, -0.149, 11.913], [5.498, 4.137, 11.913], [8.609, -0.149, 11.913], [8.61, 4.137, 11.913], [7.054, 3.376, 12.443], [7.054, 0.614, 12.443]], "held_atoms": [0, 1, 2, 3, 4, 5, 6, 7, 8, 9, 10, 11, 12, 13, 14, 15, 16, 17, 18, 19, 20, 21, 22, 23], "kicked_atoms": [55, 65], "direction_of_the_kick": [0, 0, 1], "moves_of_over_0.2_Å_by_the_end_of_the_trial_at_8.59_eV": {"Al 33": [0.0, -0.02, 0.25], "Al 35": [-0.05, 0.02, 0.22], "Al 39": [0.05, 0.02, 0.22], "Al 40": [-0.04, 0.01, 0.29], "Al 41": [-0.07, -0.05, 0.21], "Al 46": [0.04, 0.01, 0.29], "Al 47": [0.07, -0.05, 0.21], "Al 48": [-0.23, 0.02, 0.46], "Al 52": [0.22, 0.02, 0.47], "Al 54": [0.0, -0.02, 0.64], "Al 55": [0.0, -0.31, 5.94], "Al 60": [-0.13, 0.42, 0.56], "Al 61": [-0.04, -0.54, 0.35], "Al 62": [0.13, 0.41, 0.55], "Al 63": [0.04, -0.53, 0.34], "O 64": [0.0, 0.62, 0.61], "O 65": [-0.01, -0.13, 0.45]}}, "run_times": ["r²SCAN relaxation in VASP (66 atoms): 723 s on 32 vCPUs (AMD EPYC).", "single point in VASP (r²SCAN), 8 runs (64 to 66 atoms): 193 to 684 s each on 32 vCPUs (AMD EPYC).", "single points of a free atom or molecule in VASP, in several spin states (r²SCAN), 3 runs (1 to 2 atoms): 30 to 80 s each on 16 vCPUs (AMD EPYC, Intel Xeon).", "a leg of a r²SCAN trajectory in VASP, 6 runs (66 atoms): 3,312 to 5,216 s each on 32 vCPUs (AMD EPYC).", "single points in VASP (r²SCAN, r²SCAN+rVV10, PBEsol, RPBE), 2 runs (64 to 66 atoms): 235 to 333 s each on 32 vCPUs (AMD EPYC).", "single points of a free atom or molecule in VASP, in several spin states (r²SCAN, r²SCAN+rVV10, PBEsol, RPBE) (2 atoms): 70 s on 16 vCPUs (AMD EPYC).", "r²SCAN single point in VASP, with Bader's charges by critic2 (66 atoms): 267 s on 32 vCPUs (AMD EPYC)."]}